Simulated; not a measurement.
{"formula": "SrCaZnSb2", "space_group": "Cmc2_1", "property": "orbital make-up of the electronic states", "method": {"name": "r²SCAN+rVV10, with Löwdin's projections of the states", "program": "our DFT code", "known_error": "In our tests on 61 crystals, our DFT code and VASP agreed within 0.05 eV on a centre and 1 point on a share nine times in ten, but another choice of orbitals often changes a share by 10 to 60% of itself, and typically moves a centre by 0.1 eV, or by 0.3 for an early metal's d and 0.7 for a metal's p."}, "notes": ["Our DFT code projects the states on free atoms' orbitals, made orthogonal by Löwdin's method, and our own script averages over energy, so counts and shares are approximate.", "A shell's centre is the mean energy of the middle 80% of its filled states, over all its element's atoms, and its marks are the means around their 10% and 90% points. Its count includes its share of the bonds, so a formally empty shell has one too.", "In our tests against measurement (in arXiv:1505.05245 and arXiv:2007.11150), r²SCAN put the d states of Zn and Cd 1.6 to 3.2 eV too high.", "Energies are from the valence-band top, and states are counted down to −17 eV. A shell may have gaps between its marks, so its centre is a mean and needn't be a level. Weight in a distant band can pull a mark far out, and the centre too.", "The shares of the highest filled and the lowest empty state are means over any states that are degenerate with them. Those within 0.3 eV can differ, since a flatter band nearby can outweigh that state.", "The rest of the states lies in shells that aren't named, such as most elements' outer s, or in no orbital, as between the atoms. Most metals' empty p shells aren't projected on, so their neighbours' counts and shares take in part of that weight.", "The empty d shells of Sr and Ca are projected on for the shares, and not for the counts.", "The d shells of Sr and Ca are wide enough to take in part of the neighbours' states, so their weight in the filled states can be too high.", "These states are calculated without spin–orbit coupling, which would split Sb 5p.", "The remaining notes are on the crystal's structure and ground state.", "With spin–orbit coupling a gap in r²SCAN+rVV10 is usually too narrow, so it needn't be nearer the real one than the gap without."], "caution": "The crystal's structure or ground state is in some doubt; see the notes after the results.", "values": {"filled_shells": {"Zn 3d": {"electrons_per_atom": 10.0, "centre_eV": -7.51, "lower_mark_eV": -7.7, "upper_mark_eV": -7.3}, "Sb 5s": {"electrons_per_atom": 1.8, "centre_eV": -9.24, "lower_mark_eV": -9.9, "upper_mark_eV": -6.3}, "Sb 5p": {"electrons_per_atom": 4.8, "centre_eV": -2.16, "lower_mark_eV": -4.2, "upper_mark_eV": -1.0}}, "shares_within_0.3_eV_of_the_valence_band_top_percent": {"Sb 5p": 83, "Ca 3d": 7, "Sr 4d": 5, "Zn 3d": 1, "the rest": 4}, "shares_within_0.3_eV_of_the_conduction_band_bottom_percent": {"Ca 3d": 31, "Sr 4d": 31, "Sb 5p": 12, "Sb 5s": 1, "the rest": 24}, "shares_of_the_highest_filled_state_percent": {"Sb 5p": 78, "Ca 3d": 10, "Sr 4d": 3, "Zn 3d": 1, "Sb 5s": 1, "the rest": 6}, "shares_of_the_lowest_empty_state_percent": {"Sr 4d": 33, "Ca 3d": 31, "Sb 5p": 10, "Sb 5s": 1, "Zn 3d": 1, "the rest": 24}}, "structure": {"cell": {"a": 4.585, "b": 17.621, "c": 7.234}, "sites": [["Sr", "4a", 0, 0.202, 0], ["Ca", "4a", 0, 0.0168, 0.282], ["Zn", "4a", 0, 0.41, 0.1233], ["Sb", "4a", 0, 0.1629, 0.5261], ["Sb", "4a", 0, 0.4365, 0.5027]], "relaxed_in": "r²SCAN+rVV10", "starting_structure": "a calculated one from the Open Quantum Materials Database"}, "ground_state": {"method": "r²SCAN+rVV10", "program": "our DFT code", "energy_above_hull_meV_per_atom": 0, "magnetic_order": "none"}, "notes_on_the_results": {"notes": ["The remaining notes are on the crystal's structure and ground state.", "In r²SCAN+rVV10, a gap as narrow as this crystal's is often half the real one, or less."]}, "run_times": {"this_property": ["Our DFT code, r²SCAN+rVV10 single point with density of states, 2 runs (10 atoms, 196 k-points, 1,352-point k-mesh for the density of states): 70 to 74 s each on 16 vCPUs (AMD EPYC).", "Of these, the runs added for the analysis of the shells (methods run: r²SCAN+rVV10) used 20 vCPU-minutes.", "Of these, the runs added for the analysis of the band edges (methods run: r²SCAN+rVV10) used 19 vCPU-minutes.", "A calculation may also rest on runs that weren't added for it."]}}